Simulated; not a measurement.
{"formula": "SnSe", "space_group": "R3m", "property": "infrared spectrum", "method": {"name": "r²SCAN+rVV10, from the harmonic vibrations at Γ and the Born charges, with the response to a field in r²SCAN", "program": "dft", "known_error": "In our tests of r²SCAN on 200 measured infrared and Raman lines of 41 crystals, half of the frequencies were within 1.6% and nine in ten within 7%, soft ones worst, but no intensity was compared with a measurement."}, "notes": ["The lines are at their harmonic, transverse frequencies. Stability away from Γ wasn't calculated. Intensities are areas, averaged over directions and for a mole of the formula as it's written. A relative one has the largest as 100. Brackets give the direction of the field that is absorbed. Only the main shares of the kinetic energy are given.", "The remaining notes are on the crystal's structure and ground state.", "With spin–orbit coupling a gap in r²SCAN+rVV10 is usually too narrow, so it needn't be nearer the real one than the gap without."], "caution": "Some of these results are doubtful; see the notes after them.", "values": {"infrared_active_lines": 2, "strongest_line_cm-1": null}, "structure": {"cell": {"a": 4.224, "c": 10.494}, "sites": [["Sn", "3a", 0, 0, 0], ["Se", "3a", 0, 0, 0.4836]], "relaxed_in": "r²SCAN+rVV10", "starting_structure": "a calculated one from the Alexandria database"}, "ground_state": {"method": "r²SCAN+rVV10", "program": "dft", "energy_above_hull_meV_per_atom": 40, "magnetic_order": "none"}, "notes_on_the_results": {"notes": ["In r²SCAN+rVV10 the least direct gap is only 0.17 eV, under our limit of 0.3 eV, below which the response to a field may not be converged. So the spectrum's numbers are only as calculated, and none but the number of lines counts as a value.", "By symmetry, the optical modes are A1 + E, seen in both Raman and infrared spectra.", "The Born charges, as means over directions and each element's atoms, are 5.53 for Sn and −5.53 for Se.", "The highest longitudinal wave lies at 119 cm⁻¹.", "Spin–orbit coupling closes the gap in r²SCAN+rVV10, so these values, which leave it out, may be far off.", "The remaining notes are on the crystal's structure and ground state.", "The crystal lies 40 meV per atom above another structure of this formula, one from the Materials Project in space group Pnma.", "In r²SCAN+rVV10, a gap as narrow as this crystal's is often half the real one, or less."]}, "run_times": {"this_property": ["r²SCAN+rVV10 finite-difference Γ-point phonons with their ground state, 2 runs (2 atoms): 11 s (9×9×9 k-mesh) and 30 s (14×14×14 k-mesh) on 16 vCPUs (Intel Xeon).", "r²SCAN DFPT permittivity and Born charges with their ground state (2 atoms, 9×9×9 k-mesh, 14×14×14 k-mesh for the density and further k-points of its own for the field's response): 2.6 min on 4 vCPUs (Intel Xeon).", "Together these used 21 vCPU-minutes."]}}